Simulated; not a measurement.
{"formula": "Ta9VO25", "space_group": "I-4", "property": "surface energy and band edges", "of": {"face": "(2 1 1)", "terminations": ["O, with O at 0.12 Å, O at 0.23 Å and Ta at 0.32 Å beneath it as cut", "TaO2, with TaO2 at 0.30 Å, O at 0.49 Å and TaO2 at 0.68 Å beneath it as cut"]}, "method": {"name": "r²SCAN on a slab", "program": "dft"}, "notes": ["The cut parts a slightly buckled plane of atoms, and a face that ends in the whole plane can have very different values.", "The cut breaks 11.4 Ta–O (1.83 to 2.27 Å) bonds per nm², for the two new faces together.", "The slab's two sides differ, so its energy and stress are their means, and any pair of numbers is in the order of the terminations.", "The slab is bare and stoichiometric. A learned potential (PET-OMat) chose its cut.", "The values leave out spin–orbit coupling.", "The remaining notes are on the crystal's structure and ground state.", "In our tests on thirteen oxides of pentavalent V, the gap in r²SCAN was from 13% narrower than the measured one to 30% wider, and more often wider."], "caution": "Some of these results are doubtful; see the notes after them.", "structure": {"cell": {"a": 15.734, "c": 3.828}, "sites": [["Ta", "2a", 0, 0, 0], ["Ta", "8g", 0.1033, 0.2201, 0.9984], ["Ta", "8g", 0.1184, 0.6764, 0.997], ["V", "2c", 0, 0.5, 0.25], ["O", "2b", 0, 0, 0.5], ["O", "8g", 0.0114, 0.7211, 0.9954], ["O", "8g", 0.052, 0.1157, 0], ["O", "8g", 0.0563, 0.4275, 0.4885], ["O", "8g", 0.1128, 0.2524, 0.4975], ["O", "8g", 0.1475, 0.6585, 0.5024], ["O", "8g", 0.1767, 0.7833, 0.0066]], "relaxed_in": "r²SCAN", "starting_structure": "a calculated one from the Materials Project", "slab": {"atoms": 210, "thickness_A": 20.2, "surface_cell": {"a": 11.29, "b": 12.52, "gamma": 94.5}}}, "values": {"mean_surface_energy_J_per_m2": null, "ionisation_energy_eV": null, "electron_affinity_eV": null}, "ground_state": {"method": "r²SCAN", "program": "dft", "energy_above_hull_meV_per_atom": 0, "magnetic_order": "none"}, "notes_on_the_results": {"notes": ["As cut, the slab has an electric field inside, from a polar cut or from charge that passes between its sides, and it wasn't relaxed. Another termination of this face needn't have one. Such a field tilts a slab's levels, and makes its energy depend on its thickness. So its figures are unreliable, and none is given as a value."], "on_the_method": {"known_error": "None applies, since it gives no value."}}, "run_times": {"this_property": ["The learned potential PET-OMat, first guess at the structure, which DFT may not use (35 atoms): 17 s on 4 vCPUs (AMD EPYC).", "The learned potential PET-OMat, screening and relaxations of candidate slabs, 7 runs: from 13 s (at most 128 atoms) to 9.1 min (at most 200 atoms, 6 faces) on 16 vCPUs (AMD EPYC), summing to 37 min.", "r²SCAN single point, 24 runs: from 20 s (70 atoms, 4 k-points, cell with vacuum) to 12 min (175 atoms, 30 k-points, cell with vacuum) on 16 vCPUs, summing to 80 min.", "r²SCAN single point, 4 runs (35 atoms): from 40 s (28 k-points) to 58 s (48 k-points) on 4 vCPUs (AMD EPYC), summing to 3.3 min.", "r²SCAN single point, 2 runs (210 atoms, 25 k-points, cell with vacuum): 12 to 13 min each on 32 vCPUs (AMD EPYC).", "r²SCAN relaxation in a fixed cell, 9 runs (cell with vacuum): from 73 s (70 atoms, 10 k-points, 7 steps) to 24 min (175 atoms, 20 k-points, 11 steps) on 16 vCPUs (AMD EPYC), summing to 53 min.", "r²SCAN single point with band energies, 3 runs (cell with vacuum): from 2.5 min (105 atoms, 12 k-points, bands at 21 k-points) to 14 min (210 atoms, 9 k-points, bands at 14 k-points) on 16 vCPUs (AMD EPYC), summing to 20 min.", "r²SCAN single point with band energies (35 atoms, 24 k-points, bands at 1 k-point): 22 s on 4 vCPUs (AMD EPYC).", "HSE06 single point with band energies (35 atoms, 24 k-points, bands at 3 k-points): 97 s on 16 vCPUs (AMD EPYC).", "HSE06 single point, 2 runs (70 atoms, 4 k-points, cell with vacuum): 22 min each on 16 vCPUs (AMD EPYC).", "HSE06 single point, 2 runs (cell with vacuum): 2.9 h (105 atoms, 6 k-points) and 4.7 h (140 atoms, 4 k-points) on 32 vCPUs (Intel Xeon).", "Together these used 318 vCPU-hours.", "These runs were for 8 cuts of its faces together."]}}